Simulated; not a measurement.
{"material": "amorphous Al₇₆Mg₂₄ oxide", "nominal_atomic_percent": {"Al": 31.93, "Mg": 10.08, "O": 57.98}, "how_its_cells_were_made": "The learned potential PET-MAD-S 1.6 cooled 6 melts of about 100 atoms (starting temperature 3100 to 3500 K) at 68 to 76 K/ps, with its pressure corrected to DFT's, to 45% of their starting temperature, and then to 300 K in a few ps. VASP, in r²SCAN+rVV10 without spin, then relaxed each glass's atoms and volume at 0 K. Springs kept the hot anions from pairing. So fast a quench leaves more disorder than a real glass has, and the composition may really crystallise or unmix.", "cell": "Number 6 of 6. One cell's values scatter about the glass's.", "atoms_in_the_cell": {"Al": 32, "Mg": 10, "O": 58}, "structure": {"method": "A learned potential's quench, last relaxed in r²SCAN+rVV10 by our DFT code.", "cubic_cell_side_angstrom": 10.328, "positions_angstrom": {"Al": [[7.49, 8.4, 5.04], [2.48, 5.05, 4.82], [4.6, 4.24, 6.95], [2.24, 8.91, 3.06], [1.22, 7.99, 5.34], [0.73, 5.74, 7.41], [10.17, 8.34, 8.12], [5.14, 2.97, 0.54], [9.17, 3.11, 7.09], [10.04, 3.75, 2.08], [3.68, 1.42, 6.8], [4.23, 8.68, 5.86], [7.3, 4.08, 5.06], [4.7, 8.69, 0.76], [0.32, 8.54, 0.67], [6.94, 0.61, 1.57], [7.69, 7.23, 10.19], [5.27, 9.35, 3.26], [8.69, 1.84, 4.11], [5.03, 2.14, 3.37], [1.08, 0.96, 1.64], [6.3, 2.17, 8.09], [3.37, 1.16, 9.83], [8.12, 2.87, 10.15], [3.77, 6.69, 8.57], [3.03, 3.97, 1.86], [1.46, 2.8, 6.61], [7.86, 5.93, 7.29], [1.42, 6.07, 1.91], [9.49, 9.72, 3.32], [7.81, 10.18, 9.06], [1.92, 1.94, 3.94]], "Mg": [[8.42, 6.73, 2.47], [9.98, 4.92, 4.57], [6.43, 4.75, 2.38], [0.96, 0.35, 8.67], [5.79, 6.27, 5.29], [6.37, 0.76, 5.82], [5.28, 9.33, 8.37], [9.69, 0.13, 6.23], [5.74, 5.53, 10.16], [2.56, 4.23, 9.26]], "O": [[10.17, 5.51, 2.59], [6.71, 0.49, 7.87], [0.99, 2.56, 2.44], [7.33, 6.02, 8.95], [9.63, 6.71, 7.77], [2.12, 6.12, 8.36], [3.89, 8.7, 2.38], [7.93, 9.97, 5.55], [6.19, 3.3, 3.89], [0.94, 8.71, 9.4], [4.51, 7.27, 10.08], [9.23, 7.54, 0.64], [6.77, 3.74, 0.47], [6.91, 6.41, 1.24], [0.43, 4.04, 7.61], [1.14, 6.19, 5.61], [5.12, 2.16, 9.31], [0.62, 8.91, 6.65], [8.79, 4.69, 6.16], [6.36, 4.77, 6.52], [4.41, 7.74, 7.31], [4.59, 10.21, 6.56], [9.58, 3.31, 0.51], [7.27, 5.61, 3.99], [8.35, 8.34, 3.53], [5.23, 2.43, 6.67], [5.61, 8.29, 4.68], [10.18, 9.98, 1.66], [8.06, 0.74, 2.9], [9.0, 3.46, 3.52], [2.4, 1.52, 5.59], [4.5, 5.04, 8.61], [6.99, 8.72, 9.5], [3.41, 2.83, 3.3], [5.56, 1.71, 1.73], [1.3, 3.67, 4.97], [4.69, 4.51, 1.45], [3.3, 2.76, 0.42], [2.73, 1.0, 8.18], [4.01, 5.28, 5.58], [1.87, 4.86, 0.75], [2.99, 3.41, 7.31], [2.15, 0.37, 2.95], [10.12, 0.83, 4.36], [7.35, 7.23, 6.27], [5.28, 0.56, 4.09], [1.68, 0.81, 0.08], [2.87, 8.38, 4.81], [1.58, 7.79, 1.69], [7.92, 2.93, 8.37], [2.53, 5.39, 3.12], [7.98, 2.38, 5.68], [6.17, 9.35, 1.73], [0.57, 8.62, 3.87], [4.31, 9.99, 10.0], [9.32, 9.89, 8.29], [0.05, 1.75, 7.08], [7.78, 1.06, 0.06]]}}, "density": {"method": "The volume that VASP's r²SCAN+rVV10 gave after the learned potential's quench.", "known_error": "It was 4% from the measured density (root mean square) in 45 oxide glasses and dense films.", "g_per_cm3": 3.07}, "thermal_conductivity": {"method": "Calculated by the harmonic theory of Allen and Feldman, in r²SCAN+rVV10 without spin, by our plane-wave PAW DFT code. That relaxed the cell's atoms again at its volume, to 0.003 eV/Å, and found its force constants by perturbation theory, at 500 eV and Γ. They were interpolated to 4×4×4 wavevectors, with the long-ranged forces of the Born charges. A mode's diffusivity sums its couplings to the others by the heat flux, and we gave that sum's delta function a Gaussian's standard deviation of 1.4 meV, which is four spacings of the lower half of the modes. The modes have Bose–Einstein statistics, and the structure is frozen at every temperature. Anharmonicity, the long free paths of sound waves, any electrons' heat and a film's interfaces are left out.", "known_error": "It usually reads low, and it failed its check on films. For about 55 bulk oxide glasses at room temperature, it gave a median 0.8 of the measured value, and 0.65 to 1.1 for eight in ten. About a quarter of those were measured as diffusivities, which we multiplied by our own heat capacities. For 19 oxide and nitride films the median was 0.8 too, but that range was 0.5 to 1.6, and it predicted the changes between one laboratory's films no better than assuming none. In–Zn and In–Ga–Zn oxides read 0.45 to 0.75, and no oxide of Hf or Zr could be checked. Other temperatures are nearly unchecked, and the cold values can be much lower still, as Si₃N₄'s was at 100 K.", "cautions": ["Some of these results are doubtful; see the notes after them."], "at_300_k_w_per_m_k": 1.47, "along_x_y_and_z_at_300_k_w_per_m_k": [1.44, 1.42, 1.54], "by_temperature_w_per_m_k": {"100 K": 0.583, "150 K": 0.911, "200 K": 1.16, "250 K": 1.34, "300 K": 1.47, "400 K": 1.63, "500 K": 1.73, "600 K": 1.79}, "notes_on_the_results": {"cautions": ["In this cell, halving or doubling the Gaussian changes the value at 100 K by 12%."]}}, "dielectric_response": {"method": "Perturbation theory in r²SCAN+rVV10 by our DFT code, on a shifted 2×2×2 mesh, with the ions' part from the harmonic modes at Γ. One soft mode can dominate that part in a cell.", "known_error": "These weren't themselves checked against measurements. In 356 oxide cells both constants were a median 2% above those of a method in VASP, whose static constant erred by about 25% against measured oxides. That one was 1.6 to 1.8 times too high for five of nine films with much La or Zr, and only 0.4 to 0.6 of the four highest measured constants, those of Nb₂O₅, SrTa₂O₆, LaLuO₃ and a bismuth borate.", "electronic_dielectric_constant": 2.78, "static_dielectric_constant": 8.13, "mean_born_charges_e": {"Al": 2.68, "Mg": 2.03, "O": -1.83}}, "run_times": ["r²SCAN+rVV10 relaxation, perturbation theory with a field and Allen–Feldman sums in our DFT code (100 atoms): 394 s on 16 vCPUs (AMD EPYC)."]}